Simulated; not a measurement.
{"formula": "AgF", "space_group": "Pm-3m", "property": "optical response and colour of a metal", "method": {"name": "r²SCAN", "program": "dft", "known_error": "In our tests on 21 metals, its reflectance near 633 nm missed the measured one by 4 percentage points in the median, but by 19 to 28 in copper, TiN and AuAl₂, and in an earlier test by 38 in VN."}, "notes": ["The spectrum is that of independent particles, without local fields or spin–orbit coupling. The free electrons' damping isn't calculated, but taken as 0.1 eV. The transitions between bands are smeared by 0.1 eV, and their lifetimes, which would smooth peaks and dips, are left out.", "A reflectance is a flat surface's at normal incidence, and the colour is that of its mirror reflection in daylight. They and ε are means over polarisations. The film is free-standing and has that mean ε, and the sunlight is AM1.5G. The sphere is far smaller than the wavelength, and a value for a range is a mean over photon energy.", "r²SCAN puts the filled d bands of Ag too high, so any transitions from them begin too low, in a true metal by some tenths of an eV.", "The remaining notes are on the crystal's structure and ground state.", "r²SCAN puts Cu's and Ag's filled d levels too high, so such a compound's gap is typically 1 to 2 eV too narrow, and can close."], "caution": "Some of these results are doubtful; see the notes after them.", "values": {"unscreened_plasma_energy_of_free_electrons_eV": null, "lowest_plasmon_eV": null, "interband_onset_eV": 1.4, "reflectance_percent": {"450 nm": 16, "550 nm": 15, "633 nm": 15, "650 nm": 15}, "permittivity_at_633_nm": {"ε1": 4.9, "ε2": 1.3}, "interband_ε2": {"0.5 eV": 0.0, "0.75 eV": 0.01, "1 eV": 0.38, "1.25 eV": 0.83, "1.5 eV": 1.1, "2 eV": 1.4, "3 eV": 2.0, "5 eV": 1.8}, "colour_CIELAB": {"L*": 46, "a*": 1, "b*": -1, "C*": 2}, "sunlight_absorbed_by_an_opaque_piece_percent": 84, "daylight_through_a_10_nm_film_percent": 83, "absorption_of_a_small_sphere_in_water_um2_per_um3": {"400 to 700 nm": 5.9, "700 to 1350 nm": 1.7}, "mean_interband_ε2_from_800_to_2500_nm": 0.47}, "structure": {"cell": {"a": 2.976}, "sites": [["Ag", "1a", 0, 0, 0], ["F", "1b", 0.5, 0.5, 0.5]], "relaxed_in": "r²SCAN", "starting_structure": "a calculated one from the Materials Cloud three-dimensional crystals database, as copied in the data set Massive Atomic Diversity"}, "ground_state": {"method": "r²SCAN", "program": "dft", "energy_above_hull_meV_per_atom": 14, "magnetic_order": "none"}, "notes_on_the_results": {"notes": ["In this method it is a semimetal, whose few free carriers depend on how the Fermi level is smeared. Their plasma energy comes out under 0.1 eV, which is too rough to count as a value, and the plasmon gets none either.", "The mean ε₂ of the transitions between bands first reaches 1 at 1.40 eV.", "The absorption of a small sphere of it in water has no strong, clear peak between 0.5 and 5 eV, but rises to 18 μm² per μm³ by 5 eV. The sphere's plasmon needs ε₁ near −3.5 and a small ε₂.", "The remaining notes are on the crystal's structure and ground state.", "The crystal lies 14 meV per atom above another structure of this formula, one from our own calculations in space group P6_3/mmc."]}, "run_times": {"this_property": ["r²SCAN single point with independent-particle optics (2 atoms, 2,000 k-points, 10 empty bands): 8 s on 4 vCPUs (Intel Xeon)."]}}